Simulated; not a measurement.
{"material": "amorphous SiO₂/largely crystalline HfO₂ with an oxide layer of 75% Mg and 25% Sr", "family": "dipole layers between amorphous silica and largely crystalline hafnia", "design": {"dopant": "Sr", "codopant": "Mg", "share": 75}, "added_cations_1e14_per_cm2": {"Mg": 5.44, "Sr": 1.81}, "method": "Learned potentials made this structure. NEP89 quenched the two films, and PET-MAD relaxed them, and then, with every mass set to 25 u, melted the middle of the stack at 5000 K, held it at 3200 K for 4.5 ps, cooled it to 1400 K in 9 ps and then to 100 K, and relaxed it. r²SCAN at 500 eV (PAW, Γ point, dipole correction) then relaxed it for up to 12 steps, towards 0.12 eV/Å. Atoms tagged 0 stayed where the potentials put them, and those tagged 2 moved as one body. The undoped stacks' and crystalline oxides' values were calculated beforehand in the DFT code, with the same PAW files. A threshold shift is the vacuum step of a blank, which is the same stack with a layer of HfO₂, less this stack's.", "check_against_measurements": "This method missed its check: for six elements, differences between mean shifts were 0.32 V off, where 0.25 was allowed and predicting no change gives 0.44. That supports a large change's direction, and not its size. The other quantities are unchecked. Measured with Sr alone, in other stacks: the most negative of five caps of unknown dose (Kirsch et al., Applied Physics Letters, 2008), whose shifts were 0.25 to 0.6 V in size (Sivasubramani et al., VLSI Symposium 2007).", "limits": "There is no silicon channel, gate metal or fixed charge, and the layer was put at the interface by hand. The potentials have no explicit long-range electrostatics. PET-MAD's energies favour large dipoles more than r²SCAN's do, so it probably exaggerates differences between layers. The slab's free faces can set its gap. The melt's height is fixed by an assumed volume for each oxide, which the added thickness mostly repeats.", "note": "This is one small glass. Its step scatters from glass to glass by 0.6 to 1.2 V, depending on the layer, so only the mean of many is a prediction. A state's shares are as the DFT code divides it among the atoms, and another division would give other shares.", "zero_of_the_shifts": "The blank only adds HfO₂ to HfO₂, which should shift nothing, yet its vacuum step lies 0.26 ± 0.05 V from that of the stack with no layer, for an unknown cause. So the zero of these shifts is unsure by about that much, and those from the blank were mostly more negative than the measured ones.", "threshold_shift_of_all_cells_V": {"mean": -0.595, "standard_error": 0.08, "cells": 128, "mean_from_the_stack_with_no_layer": -0.33}, "r2SCAN": {"vacuum_step_hafnia_less_silica_eV": -2.048, "slab_gap_eV": 3.802, "highest_filled_state_shares": {"Si": 0.01, "O": 0.93, "Hf": 0.05, "Sr": 0.0, "Mg": 0.01}, "lowest_empty_state_shares": {"Si": 0.0, "O": 0.4, "Hf": 0.6, "Sr": 0.0, "Mg": 0.0}, "threshold_shift_V": 0.116, "largest_force_left_eV_per_angstrom": 0.433, "dopants": {"Mg": {"effective_coordination_number": 3.98, "oxygen_bond_angstrom": 1.995, "share_of_its_oxygens_on_Si": 0.62, "share_of_its_oxygens_on_Hf": 0.52}, "Sr": {"effective_coordination_number": 5.83, "oxygen_bond_angstrom": 2.525, "share_of_its_oxygens_on_Si": 0.69, "share_of_its_oxygens_on_Hf": 0.46}}, "Si_O_Si_bridges": 41, "oxygens_on_one_Si": 14, "O_O_bonds": 0}, "structure_from_the_learned_potentials": {"cell_angstrom": [10.5, 10.5, 28.0], "elements": "Si O O O O Si Si O O O Si O Si O O Si Si O Si Si O O O O O O O Si O O Si O O O O O O O Si O Si Si O O Si O Si O O O O Si O O O O Si O O O Si O O Si O O Si O O Si Si Si O Hf Hf O O O O O O O O Hf O Hf O O O O O Hf O Hf O Hf O O O O O Hf Hf O O Hf Hf O O O O O Hf Hf O O O O Hf Hf O O O O Hf Hf O O O O Hf Hf O O Hf Hf O Hf Hf O O O Hf O Sr Mg O O Mg Mg O Mg O O Mg O O O Sr Mg", "tags": "0000010110110111001010101011001011000011011001010110110111100001101001002212221211111122212121211221211122121112221111221221121112222221122122111111111111111111", "positions_angstrom": [[2.89, 8.423, 5.625], [7.888, 6.806, 5.973], [8.286, 2.009, 6.951], [9.665, 8.575, 5.477], [4.387, 8.602, 5.049], [5.7, 0.149, 13.365], [6.776, 9.222, 8.506], [4.194, 3.59, 9.393], [3.417, 9.075, 17.17], [8.072, 8.752, 7.642], [0.137, 7.178, 14.719], [2.517, 3.698, 11.192], [1.938, 3.24, 6.692], [7.179, 0.074, 9.324], [1.561, 7.013, 15.656], [8.524, 5.39, 9.723], [1.843, 8.073, 8.166], [3.144, 2.26, 6.212], [5.576, 6.108, 13.434], [1.388, 6.0, 6.167], [5.904, 2.055, 10.416], [4.971, 0.527, 5.46], [2.818, 8.628, 12.038], [1.742, 9.541, 5.268], [8.553, 3.757, 9.935], [8.966, 5.626, 8.161], [9.562, 6.121, 10.685], [9.089, 2.842, 11.156], [0.643, 9.047, 7.625], [0.4, 2.81, 6.388], [0.616, 1.114, 9.886], [2.182, 4.626, 5.929], [4.354, 6.865, 10.35], [4.404, 1.192, 13.327], [7.006, 9.18, 5.214], [5.868, 2.868, 5.904], [1.496, 6.551, 7.698], [10.315, 5.756, 5.869], [2.982, 7.43, 10.994], [6.951, 5.819, 10.074], [8.16, 8.385, 6.048], [6.866, 0.786, 10.732], [6.097, 10.334, 11.802], [10.125, 0.452, 5.997], [8.85, 5.644, 6.538], [2.232, 1.51, 9.77], [0.329, 9.528, 6.087], [2.034, 7.953, 9.759], [4.987, 1.571, 7.963], [8.159, 1.507, 11.398], [2.362, 6.112, 11.843], [9.874, 1.693, 6.969], [0.368, 10.244, 10.608], [6.364, 8.257, 9.708], [2.157, 7.042, 5.189], [9.123, 3.727, 12.487], [5.973, 6.988, 10.616], [4.781, 4.904, 12.482], [7.027, 0.769, 14.046], [5.635, 9.435, 7.379], [4.702, 1.822, 6.371], [6.578, 3.609, 8.265], [3.113, 8.473, 7.242], [3.158, 4.735, 12.277], [9.283, 7.101, 15.652], [1.97, 3.516, 8.277], [2.688, 3.068, 9.668], [10.328, 1.296, 8.454], [8.047, 4.34, 6.074], [5.47, 2.713, 9.018], [7.188, 3.207, 6.796], [5.518, 9.542, 5.766], [3.476, 2.163, 21.123], [10.475, 0.692, 22.516], [1.824, 7.732, 17.649], [6.971, 2.162, 21.127], [5.22, 4.65, 22.893], [5.226, 7.091, 22.944], [5.158, 8.708, 19.209], [5.227, 9.899, 22.889], [8.803, 3.532, 19.306], [2.05, 1.527, 15.42], [6.96, 8.876, 17.085], [3.474, 10.371, 18.851], [10.437, 5.775, 13.931], [10.441, 4.772, 18.866], [10.472, 4.69, 20.936], [10.47, 7.414, 21.13], [10.48, 9.942, 20.932], [0.077, 8.694, 17.44], [1.728, 9.897, 22.887], [5.196, 7.834, 17.452], [3.473, 4.691, 20.937], [3.253, 4.77, 18.638], [10.473, 2.165, 21.13], [7.197, 4.908, 18.876], [1.508, 6.068, 18.744], [3.473, 7.412, 21.133], [8.721, 4.65, 22.891], [8.69, 0.866, 18.987], [6.978, 7.41, 21.124], [8.789, 2.435, 17.143], [3.492, 2.442, 14.565], [8.624, 3.328, 15.446], [1.727, 1.838, 22.939], [3.476, 0.692, 22.514], [1.588, 2.159, 17.299], [8.719, 7.094, 22.951], [6.04, 7.163, 12.245], [5.389, 0.779, 19.045], [7.034, 3.572, 17.487], [3.479, 9.936, 20.932], [6.974, 5.944, 22.52], [8.722, 3.28, 21.418], [5.054, 3.772, 19.084], [3.562, 1.498, 17.586], [2.742, 4.209, 13.79], [8.902, 5.981, 18.433], [6.972, 0.694, 22.518], [8.723, 8.53, 21.415], [1.623, 0.786, 18.895], [1.721, 4.646, 22.892], [8.727, 9.903, 22.884], [6.252, 6.329, 17.966], [5.449, 2.276, 17.54], [1.723, 8.528, 21.415], [8.663, 8.802, 19.265], [10.337, 1.036, 17.097], [2.85, 3.982, 16.823], [5.221, 1.843, 22.946], [5.222, 3.282, 21.418], [5.226, 8.528, 21.417], [1.717, 7.089, 22.945], [6.974, 9.94, 20.935], [10.469, 5.942, 22.521], [7.125, 10.194, 18.813], [1.766, 3.5, 19.249], [1.724, 3.28, 21.416], [3.47, 5.942, 22.523], [0.049, 3.607, 17.279], [8.721, 1.843, 22.945], [6.974, 4.688, 20.936], [10.368, 10.216, 18.772], [3.629, 6.456, 17.422], [3.027, 8.864, 14.398], [8.711, 5.259, 14.878], [5.098, 2.75, 15.601], [0.471, 8.424, 13.743], [6.877, 10.151, 15.59], [10.339, 5.23, 12.14], [1.888, 8.825, 19.336], [8.771, 7.718, 17.468], [4.434, 6.619, 14.5], [7.035, 1.021, 17.02], [0.842, 9.046, 11.926], [0.085, 2.366, 10.801], [5.34, 9.486, 14.444], [6.87, 5.471, 14.128], [7.04, 3.062, 13.647], [3.025, 5.555, 15.485]]}, "structure_after_r2SCAN": {"cell_angstrom": [10.5, 10.5, 28.0], "elements": "Si O O O O Si Si O O O Si O Si O O Si Si O Si Si O O O O O O O Si O O Si O O O O O O O Si O Si Si O O Si O Si O O O O Si O O O O Si O O O Si O O Si O O Si O O Si Si Si O Hf Hf O O O O O O O O Hf O Hf O O O O O Hf O Hf O Hf O O O O O Hf Hf O O Hf Hf O O O O O Hf Hf O O O O Hf Hf O O O O Hf Hf O O O O Hf Hf O O Hf Hf O Hf Hf O O O Hf O Sr Mg O O Mg Mg O Mg O O Mg O O O Sr Mg", "tags": "0000010110110111001010101011001011000011011001010110110111100001101001002212221211111122212121211221211122121112221111221221121112222221122122111111111111111111", "positions_angstrom": [[2.89, 8.423, 5.625], [7.888, 6.806, 5.973], [8.286, 2.009, 6.951], [9.665, 8.575, 5.477], [4.387, 8.602, 5.049], [5.428, 0.074, 13.114], [6.776, 9.222, 8.506], [4.2, 3.606, 9.423], [3.329, 8.95, 16.689], [8.072, 8.752, 7.642], [0.203, 6.996, 14.321], [2.431, 3.854, 11.104], [1.938, 3.24, 6.692], [7.145, 0.136, 9.222], [1.618, 6.991, 15.249], [8.599, 5.371, 9.725], [1.843, 8.073, 8.166], [3.144, 2.26, 6.212], [5.747, 6.1, 13.409], [1.388, 6.0, 6.167], [5.922, 2.114, 10.428], [4.971, 0.527, 5.46], [2.908, 8.759, 11.96], [1.742, 9.541, 5.268], [8.589, 3.726, 9.887], [8.966, 5.626, 8.161], [9.74, 6.038, 10.622], [9.075, 2.772, 11.097], [0.643, 9.047, 7.625], [0.4, 2.81, 6.388], [0.643, 1.109, 9.863], [2.182, 4.626, 5.929], [4.47, 6.958, 10.291], [4.114, 1.087, 13.102], [7.006, 9.18, 5.214], [5.868, 2.868, 5.904], [1.496, 6.551, 7.698], [10.315, 5.756, 5.869], [3.129, 7.552, 10.968], [7.051, 5.817, 10.165], [8.16, 8.385, 6.048], [6.82, 0.775, 10.656], [5.902, 10.29, 11.562], [10.125, 0.452, 5.997], [8.85, 5.644, 6.538], [2.26, 1.532, 9.792], [0.329, 9.528, 6.087], [2.043, 7.955, 9.77], [4.987, 1.571, 7.963], [8.158, 1.431, 11.317], [2.51, 6.239, 11.795], [9.874, 1.693, 6.969], [0.402, 10.223, 10.527], [6.525, 8.27, 9.746], [2.157, 7.042, 5.189], [9.119, 3.692, 12.4], [6.08, 7.018, 10.636], [4.844, 4.984, 12.416], [6.756, 0.728, 13.73], [5.635, 9.435, 7.379], [4.702, 1.822, 6.371], [6.578, 3.609, 8.265], [3.113, 8.473, 7.242], [3.234, 4.837, 12.16], [9.372, 6.83, 15.245], [1.97, 3.516, 8.277], [2.687, 3.088, 9.648], [10.328, 1.296, 8.454], [8.047, 4.34, 6.074], [5.466, 2.722, 9.01], [7.188, 3.207, 6.796], [5.518, 9.542, 5.766], [3.42, 2.072, 20.654], [10.419, 0.602, 22.047], [1.77, 7.624, 17.235], [6.915, 2.072, 20.659], [5.165, 4.559, 22.424], [5.17, 7.001, 22.475], [5.113, 8.648, 18.612], [5.171, 9.809, 22.42], [8.746, 3.43, 18.849], [1.92, 1.406, 15.016], [6.96, 8.683, 16.578], [3.476, 10.222, 18.371], [10.701, 5.56, 13.584], [10.351, 4.692, 18.392], [10.416, 4.6, 20.467], [10.414, 7.323, 20.662], [10.425, 9.851, 20.463], [0.038, 8.622, 16.968], [1.672, 9.806, 22.418], [5.117, 7.671, 16.729], [3.417, 4.601, 20.468], [3.199, 4.68, 18.245], [10.418, 2.075, 20.661], [7.098, 4.841, 18.399], [1.422, 5.957, 18.323], [3.418, 7.321, 20.664], [8.666, 4.56, 22.423], [8.604, 0.717, 18.55], [6.922, 7.319, 20.656], [8.727, 2.292, 16.791], [3.385, 2.458, 14.356], [8.598, 3.061, 15.062], [1.672, 1.748, 22.47], [3.42, 0.602, 22.045], [1.519, 2.046, 16.953], [8.664, 7.004, 22.482], [6.099, 7.23, 12.258], [5.33, 0.705, 18.65], [6.973, 3.463, 17.056], [3.424, 9.846, 20.464], [6.918, 5.853, 22.051], [8.666, 3.19, 20.949], [4.988, 3.645, 18.673], [3.529, 1.306, 17.033], [2.768, 4.265, 13.622], [8.802, 5.883, 17.973], [6.917, 0.604, 22.05], [8.667, 8.439, 20.947], [1.602, 0.669, 18.482], [1.665, 4.556, 22.423], [8.672, 9.812, 22.415], [6.048, 6.235, 17.602], [5.398, 2.168, 17.152], [1.667, 8.437, 20.947], [8.615, 8.676, 18.802], [10.302, 0.926, 16.708], [2.858, 3.835, 16.432], [5.166, 1.753, 22.477], [5.167, 3.192, 20.949], [5.171, 8.438, 20.948], [1.662, 6.998, 22.476], [6.918, 9.849, 20.466], [10.413, 5.852, 22.052], [7.021, 10.011, 18.337], [1.7, 3.394, 18.801], [1.668, 3.19, 20.947], [3.415, 5.851, 22.054], [-0.0, 3.505, 16.837], [8.666, 1.752, 22.476], [6.919, 4.597, 20.468], [10.306, 10.106, 18.333], [3.53, 6.352, 17.084], [2.554, 9.457, 14.227], [8.947, 4.917, 14.364], [5.091, 2.676, 15.218], [0.384, 8.284, 13.371], [6.792, 10.035, 15.184], [10.65, 4.903, 11.835], [1.834, 8.723, 18.894], [8.762, 7.599, 16.96], [4.796, 6.551, 14.694], [6.954, 0.87, 16.625], [0.783, 8.757, 11.546], [0.106, 2.352, 10.804], [5.106, 9.416, 14.206], [7.063, 5.36, 13.897], [6.886, 3.015, 13.383], [3.047, 5.554, 15.209]]}, "run_times": ["melt and quench of 2 cells with the learned potential PET-MAD, 64 runs (160 atoms): 2,382 to 5,599 s each on 4 vCPUs (AMD EPYC, Intel Xeon).", "r²SCAN relaxation, 128 runs (160 atoms): 110 to 929 s each on 16 vCPUs (AMD EPYC, Intel Xeon).", "HSE06 single point, 4 runs (160 atoms): 426 to 671 s each on 16 vCPUs (AMD EPYC)."]}